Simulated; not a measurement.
{"formula": "Zn2Sn3O8", "space_group": "C2/m", "property": "electric field gradients and quadrupole couplings", "method": {"name": "r²SCAN", "program": "dft", "known_error": "In our tests on 74 crystals, 83 quadrupole couplings of various elements lay typically 10% from the measured ones, and within 25% four times in five, though small ones can be far off."}, "notes": ["The gradients are for atoms at rest. Vzz is the tensor's principal value of largest size. A coupling is the size of eQVzz/h, for the isotope's tabulated quadrupole moment Q (Stone, IAEA, INDC(NDS)-0833, 2021). A site's number counts its element's sites in the structure's order.", "Spin–orbit coupling is left out, which can move the gradients at and beside Sn. In our tests it moved some heavy elements' by next to nothing, and Bi's in Bi₂Se₃ by over half.", "The remaining notes are on the crystal's structure and ground state.", "The gap of an oxide of Zn, Cd, In or tetravalent Sn in r²SCAN is often half the real one."], "values": {"sites": {"Zn": {"Vzz_1e21_V_per_m2": 1.93, "asymmetry": 0.61, "Vzz_axis": "at 78° to its shortest bond (to O)", "isotope": "67Zn", "quadrupole_coupling_size_MHz": 5.71, "highest_NQR_line_MHz": 1.61}, "Sn1": {"Vzz_1e21_V_per_m2": -7.07, "asymmetry": 0.16}, "Sn2": {"Vzz_1e21_V_per_m2": 7.47, "asymmetry": 0.64}, "O1": {"Vzz_1e21_V_per_m2": -5.28, "asymmetry": 0.06, "isotope": "17O", "quadrupole_coupling_size_MHz": 3.27, "highest_NQR_line_MHz": 0.979}, "O2": {"Vzz_1e21_V_per_m2": -9.77, "asymmetry": 0.08, "isotope": "17O", "quadrupole_coupling_size_MHz": 6.05, "highest_NQR_line_MHz": 1.81}, "O3": {"Vzz_1e21_V_per_m2": -4.25, "asymmetry": 0.4, "isotope": "17O", "quadrupole_coupling_size_MHz": 2.63, "highest_NQR_line_MHz": 0.767}}}, "structure": {"cell": {"a": 9.862, "b": 6.132, "c": 5.394, "beta": 99.88}, "sites": [["Zn", "4i", 0.3022, 0, 0.9284], ["Sn", "2a", 0, 0, 0], ["Sn", "4h", 0, 0.2563, 0.5], ["O", "4i", 0.1047, 0, 0.3614], ["O", "4i", 0.393, 0, 0.6316], ["O", "8j", 0.124, 0.2289, 0.8607]], "relaxed_in": "r²SCAN", "starting_structure": "a calculated one from the Alexandria database"}, "ground_state": {"method": "r²SCAN", "program": "dft", "energy_above_hull_meV_per_atom": 107, "magnetic_order": "none"}, "notes_on_the_results": {"notes": ["The remaining notes are on the crystal's structure and ground state.", "Another structure of this formula, one from the Materials Project in space group P6_3mc, lies 23 meV per atom below the crystal."]}, "run_times": {"this_property": ["r²SCAN single point with electric field gradients (13 atoms, 240 k-points): 17 s on 4 vCPUs (AMD EPYC)."]}}